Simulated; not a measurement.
{"formula": "CuGa2AsSe2", "space_group": "I-4m2", "property": "point defect", "of": {"defect": "As on Se's site"}, "method": {"name": "DD-RSH-CAM supercell at one k-point, with the atoms held where r²SCAN left them after a search in PBEsol, and corrected for its size", "program": "VASP 6.6.1, with our DFT code for the band gap and the permittivities, our DFT code for the step to the valence-band top, and pydefect 0.10.1 for the correction", "known_error": "This sort of defect wasn't checked systematically, but donors' levels deeper than 0.1 eV were 0.4 eV from measured ones on average, and anion vacancies' 0.2 eV. Any check of this hybrid's levels against measurement, here or in the notes, used r²SCAN's step from the supercell's highest filled level to the valence-band top. None was repeated with the hybrid's own step, which is used here. That step is calculated in our DFT code, and is taken to be the same in VASP."}, "notes": ["Those differ slightly, which adds to the error of any difference between the runs, and can by itself fail a check.", "Only the nearest neighbours are listed, so longer bonds may be left out.", "The remaining notes are on the crystal's structure and ground state.", "r²SCAN puts Cu's and Ag's filled d levels too high, so such a compound's gap is typically 0.6 to 1.1 eV too narrow, and can close."], "caution": "Some of these results are doubtful; see the notes after them.", "values": {"host_band_gap_eV": 1.19, "stable_charges": [0, -1], "further_charges_may_be_stable": true, "transition_levels": [{"charges": "0/-1", "above_valence_band_eV": 0.72, "below_conduction_band_eV": 0.47}]}, "structure": {"cell": {"a": 3.963, "c": 16.921}, "sites": [["Cu", "2a", 0, 0, 0], ["Ga", "4e", 0, 0, 0.3337], ["As", "2c", 0, 0.5, 0.25], ["Se", "4f", 0, 0.5, 0.5803]], "relaxed_in": "r²SCAN", "starting_structure": "a calculated one, made by putting other elements into a structure from the Materials Project or the Crystallography Open Database and relaxing it with the learned potential PET-OMat"}, "ground_state": {"method": "r²SCAN", "program": "our DFT code", "energy_above_hull_meV_per_atom": 12, "magnetic_order": "none"}, "notes_on_the_results": {"notes": ["Charges from +1 to −1 were calculated, in a supercell of 54 atoms whose images lie 11.9 Å apart. There, at one mean-value k-point, away from Γ, VASP relaxed seven defect structures with PBEsol, and then, with r²SCAN, the best at each charge that the defect held. A relaxation stops, often at its first step in the second functional, once it is predicted to gain under 4 meV more in the first or 8 meV in the second, and that gain is counted. One that runs out of steps may have up to 50 meV left. The size correction (after Kumagai and Oba) uses a static permittivity of 11.2 to 12.2 by axis, from our DFT code's perturbation theory with r²SCAN. That functional gives this crystal a direct gap of only 0.19 eV, so the permittivity is a rough one, from a coarse k-mesh that avoids the points of high symmetry.", "VASP then ran DD-RSH-CAM on three of the defect's structures and on the perfect cell, with the atoms held. Those are the states that were stable in r²SCAN or might become so, and the hybrid hasn't tested any other charge. The valence-band top is the perfect cell's highest level, moved by DD-RSH-CAM's own step from its k-point to the true top, and the gap of 1.2 eV is DD-RSH-CAM's by our DFT code. The step from the perfect cell's highest filled level to the valence-band top is 0.19 eV, by two DD-RSH-CAM runs in our DFT code on r²SCAN's structures: the perfect supercell at its one k-point, and the crystal's own cell on a k-mesh. Having only one k-point shifts that level, usually downwards through the exact exchange, and counting the step from it cancels that error. DD-RSH-CAM's share of exact exchange falls from 100% at short range to 9% at long range, which is the inverse of the crystal's electronic permittivity, and is half way between at 0.4 Å. In our tests DD-RSH-CAM gives Cu₂O its measured gap, but makes those of CuCl, CuBr and CuI 0.5 to 0.8 eV too wide.", "As the Fermi level rises through the gap, the defect's charge goes from 0 to −1. (0/−1) lies 0.72 eV above the valence-band top and 0.47 eV below the conduction-band bottom. No positive state was found to be stable in the gap (but no starting structure put a second hole into the first one's distortion).", "Counting from the valence-band top, the study from r²SCAN's energies, in HSE06's gap of 0.9 eV, has (0/−1) at 0.47 eV. That puts (0/−1) 0.41 eV below HSE06's conduction-band bottom. That study's energy at a charge of 0 isn't plain r²SCAN's, whose self-interaction tends to spread a carrier. The trapped hole's energy is taken from its orbital, as calculated in the same structure without that carrier.", "At a charge of −1, it has 2 Cu at 2.33 Å and 2 Ga at 2.39 Å, where Se had 2 Cu at 2.40 Å and 2 Ga at 2.46 Å. At a charge of 0, with one unpaired electron and 53% of the atoms' spin on one As and one Cu, it has 2 Cu at 2.31 to 2.39 Å and 2 Ga at 2.42 Å, where Se had 2 Cu at 2.40 Å and 2 Ga at 2.46 Å.", "With self-interaction taken out, the study in r²SCAN traps a hole 0.47 eV from the valence-band top, at a charge of 0. Methods can differ by half an eV or more on such a carrier, even on one structure."]}, "run_times": {"this_property": ["Our DFT code, r²SCAN DFPT permittivity and Born charges with their ground state (6 atoms, 400 k-points, 3,200-point k-mesh for the density and further k-points of its own for the field's response): 57 s on 16 vCPUs (AMD EPYC).", "Our DFT code, RPA@r²SCAN dielectric matrix at one q-point with its ground state (6 atoms, 9 k-points, 1,193 empty bands, 150 eV screening cutoff): 34 s on 16 vCPUs (AMD EPYC).", "Our DFT code, DD-RSH-CAM single point (6 atoms, 147 k-points): 61 s on 16 vCPUs (AMD EPYC).", "Our DFT code, DD-RSH-CAM's screened stand-in single point with band energies (6 atoms, 147 k-points, bands at 1 k-point): 39 s on 16 vCPUs (AMD EPYC).", "Our DFT code, r²SCAN single point (6 atoms, 64 k-points): 6 s on 4 vCPUs (AMD EPYC).", "Our DFT code, HSE06 single point with band energies, 2 runs (6 atoms, 147 k-points): 45 s (bands at 1 k-point) and 72 s (bands at 3 k-points) on 16 vCPUs (AMD EPYC).", "Our DFT code, HSE06 single point (6 atoms, 147 k-points): 40 s on 16 vCPUs (AMD EPYC).", "Our DFT code, r²SCAN single point with band energies (6 atoms, 144 k-points, bands at 4 k-points): 8 s on 4 vCPUs (AMD EPYC).", "Our DFT code, r²SCAN DFPT permittivity and Born charges with their ground state (6 atoms, 64 k-points): 4.4 min on 4 vCPUs (AMD EPYC).", "Our DFT code, r²SCAN DFPT Γ-point phonons with their ground state (6 atoms, 64 k-points): 14 min on 4 vCPUs (AMD EPYC).", "pydefect, finite-size charge corrections, 13 runs: 2 to 4 s each on 4 vCPUs, summing to 30 s.", "Our DFT code, DD-RSH-CAM single point of the perfect supercell for the step to the valence-band top (54 atoms, 1 k-point): 18 s on 16 vCPUs (Intel Xeon).", "Our DFT code, DD-RSH-CAM single point with band edges for the step to the valence-band top (6 atoms, 147 k-points): 11 s on 16 vCPUs (Intel Xeon).", "Its runs, timed or not, include those on the perfect crystal, and the semilocal search for the defect's structures."]}}